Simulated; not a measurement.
{"formula": "Y5Au4In", "space_group": "P4/mmm", "property": "Bader charges", "method": {"name": "r²SCAN, with Bader's analysis of the density", "program": "our DFT code", "known_error": "In our tests on over 100 crystals, our DFT code's and VASP's mean charges of an element differed by 0.01 e in the median, and by about 0.3 e at most, in perchlorates, where our DFT code's match a calculation with all the electrons."}, "notes": ["Sites are numbered by element in the order of the structure's list, and are given only where an element's atoms differ by 0.05 e or more.", "A Bader charge is not an oxidation state: in a salt it's usually smaller, and in an alloy it also counts how the atoms share the space.", "Our own script averages the atoms' charges, and gives any maximum of the density on a bond between two like atoms of a non-metal or metalloid to those atoms.", "Electrons between the atoms, as in an electride, count as an atom's unless the density has a maximum there.", "The values leave out spin–orbit coupling."], "structure": {"cell": {"a": 3.598, "c": 18.375}, "sites": [["Y", "1a", 0, 0, 0], ["Y", "2g", 0, 0, 0.1942], ["Y", "2g", 0, 0, 0.3878], ["Au", "2h", 0.5, 0.5, 0.0969], ["Au", "2h", 0.5, 0.5, 0.294], ["In", "1d", 0.5, 0.5, 0.5]], "relaxed_in": "r²SCAN", "starting_structure": "a calculated one from the Alexandria database"}, "values": {"mean_charges_e": {"Y": 1.69, "Au": -1.77, "In": -1.34}, "charges_of_unlike_sites_e": {"Y1": 1.74, "Y2": 1.74, "Y3": 1.61}, "mean_basin_volumes_Å3": {"Y": 16.1, "Au": 30.9, "In": 33.8}}, "ground_state": {"method": "r²SCAN", "program": "our DFT code", "energy_above_hull_meV_per_atom": 37, "magnetic_order": "none"}, "run_times": {"this_property": ["Our DFT code, r²SCAN single point with Bader charges (10 atoms, 392 k-points): 26 s on 4 vCPUs (AMD EPYC)."]}}